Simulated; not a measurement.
{"formula": "HfZrRh2Bi2", "space_group": "Pm", "property": "electric field gradients and quadrupole couplings", "method": {"name": "r²SCAN", "program": "dft", "known_error": "In our tests on 74 crystals, 83 quadrupole couplings of various elements lay typically 10% from the measured ones, and within 25% four times in five, though small ones can be far off."}, "notes": ["The gradients are for atoms at rest. Vzz is the tensor's principal value of largest size. A coupling is the size of eQVzz/h, for the isotope's tabulated quadrupole moment Q (Stone, IAEA, INDC(NDS)-0833, 2021, and for Bi arXiv:2503.19488). A site's number counts its element's sites in the structure's order. The gradients are calculated with harder PAW data than usual, which can change the gradients at elements other than Bi by about a tenth.", "Spin–orbit coupling is left out, which can move the gradients at and beside Hf and Bi. In our tests it moved some heavy elements' by next to nothing, and Bi's in Bi₂Se₃ by over half."], "caution": "Some of these results are doubtful; see the notes after them.", "values": {"sites": {"Hf1": {"Vzz_1e21_V_per_m2": 0.199, "asymmetry": 0.34, "isotope": "177Hf", "quadrupole_coupling_size_MHz": 16.2, "highest_NQR_line_MHz": 3.43}, "Hf2": {"Vzz_1e21_V_per_m2": 0.41, "asymmetry": 0.03, "isotope": "177Hf", "quadrupole_coupling_size_MHz": 33.6, "highest_NQR_line_MHz": 7.2}, "Hf3": {"Vzz_1e21_V_per_m2": 0.29, "asymmetry": 0.52, "isotope": "177Hf", "quadrupole_coupling_size_MHz": 23.9, "highest_NQR_line_MHz": 4.98}, "Hf4": {"Vzz_1e21_V_per_m2": -0.22, "asymmetry": 0.17, "isotope": "177Hf", "quadrupole_coupling_size_MHz": 17.7, "highest_NQR_line_MHz": 3.77}, "Zr1": {"Vzz_1e21_V_per_m2": -0.15, "asymmetry": 0.7, "isotope": "91Zr", "quadrupole_coupling_size_MHz": 0.638, "highest_NQR_line_MHz": 0.177}, "Zr2": {"Vzz_1e21_V_per_m2": -0.116, "asymmetry": 0.77, "isotope": "91Zr", "quadrupole_coupling_size_MHz": 0.493, "highest_NQR_line_MHz": 0.135}, "Zr3": {"Vzz_1e21_V_per_m2": -0.198, "asymmetry": 0.65, "isotope": "91Zr", "quadrupole_coupling_size_MHz": 0.844, "highest_NQR_line_MHz": 0.237}, "Zr4": {"Vzz_1e21_V_per_m2": -0.158, "asymmetry": 0.34, "isotope": "91Zr", "quadrupole_coupling_size_MHz": 0.672, "highest_NQR_line_MHz": 0.197}, "Rh1": {"Vzz_1e21_V_per_m2": 0.06, "asymmetry": 0.0}, "Rh2": {"Vzz_1e21_V_per_m2": -0.135, "asymmetry": 0.53}, "Rh3": {"Vzz_1e21_V_per_m2": 0.196, "asymmetry": 0.43}, "Rh4": {"Vzz_1e21_V_per_m2": -0.143, "asymmetry": 0.75}, "Rh5": {"Vzz_1e21_V_per_m2": -0.106, "asymmetry": 0.41}, "Rh6": {"Vzz_1e21_V_per_m2": -0.154, "asymmetry": 0.27}, "Rh7": {"Vzz_1e21_V_per_m2": 0.076, "asymmetry": 0.76}, "Rh8": {"Vzz_1e21_V_per_m2": -0.058, "asymmetry": 0.62}, "Bi1": {"Vzz_1e21_V_per_m2": 6.01, "asymmetry": 0.05, "Vzz_axis": "at 54° to its shortest bond (to Rh)", "isotope": "209Bi", "quadrupole_coupling_size_MHz": 61.4, "highest_NQR_line_MHz": 10.2}, "Bi2": {"Vzz_1e21_V_per_m2": 3.83, "asymmetry": 0.18, "Vzz_axis": "at 77° to its shortest bond (to Rh)", "isotope": "209Bi", "quadrupole_coupling_size_MHz": 39.0, "highest_NQR_line_MHz": 6.49}, "Bi3": {"Vzz_1e21_V_per_m2": 3.14, "asymmetry": 0.86, "Vzz_axis": "at 55° to its shortest bond (to Rh)", "isotope": "209Bi", "quadrupole_coupling_size_MHz": 32.0, "highest_NQR_line_MHz": 5.0}, "Bi4": {"Vzz_1e21_V_per_m2": -2.77, "asymmetry": 0.08, "Vzz_axis": "towards a neighbouring Rh", "isotope": "209Bi", "quadrupole_coupling_size_MHz": 28.3, "highest_NQR_line_MHz": 4.71}, "Bi5": {"Vzz_1e21_V_per_m2": -2.76, "asymmetry": 0.09, "Vzz_axis": "towards a neighbouring Rh", "isotope": "209Bi", "quadrupole_coupling_size_MHz": 28.1, "highest_NQR_line_MHz": 4.68}, "Bi6": {"Vzz_1e21_V_per_m2": -2.94, "asymmetry": 0.86, "Vzz_axis": "at 54° to its shortest bond (to Rh)", "isotope": "209Bi", "quadrupole_coupling_size_MHz": 30.0, "highest_NQR_line_MHz": 4.68}, "Bi7": {"Vzz_1e21_V_per_m2": -3.76, "asymmetry": 0.33, "Vzz_axis": "along c", "isotope": "209Bi", "quadrupole_coupling_size_MHz": 38.3, "highest_NQR_line_MHz": 6.33}, "Bi8": {"Vzz_1e21_V_per_m2": -6.16, "asymmetry": 0.02, "Vzz_axis": "at 55° to its shortest bond (to Rh)", "isotope": "209Bi", "quadrupole_coupling_size_MHz": 62.9, "highest_NQR_line_MHz": 10.5}}}, "structure": {"cell": {"a": 9.041, "b": 4.52, "c": 13.561, "beta": 109.47}, "sites": [["Hf", "1a", 0, 0, 0], ["Hf", "1a", 0.2497, 0, 0.5003], ["Hf", "1a", 0.4999, 0, 0.0002], ["Hf", "1b", 0.1252, 0.5, 0.7503], ["Zr", "1a", 0.7504, 0, 0.5007], ["Zr", "1b", 0.3748, 0.5, 0.2502], ["Zr", "1b", 0.6252, 0.5, 0.7507], ["Zr", "1b", 0.8751, 0.5, 0.25], ["Rh", "1a", 0.1877, 0, 0.8751], ["Rh", "1a", 0.4365, 0, 0.3759], ["Rh", "1a", 0.688, 0, 0.8765], ["Rh", "1a", 0.9391, 0, 0.3757], ["Rh", "1b", 0.062, 0.5, 0.1239], ["Rh", "1b", 0.311, 0.5, 0.625], ["Rh", "1b", 0.5617, 0.5, 0.1241], ["Rh", "1b", 0.8144, 0.5, 0.6263], ["Bi", "1a", 0.1248, 0, 0.2497], ["Bi", "1a", 0.3747, 0, 0.7503], ["Bi", "1a", 0.6249, 0, 0.2502], ["Bi", "1a", 0.8758, 0, 0.751], ["Bi", "1b", 0.0004, 0.5, 0.5004], ["Bi", "1b", 0.2498, 0.5, 0.9996], ["Bi", "1b", 0.4999, 0.5, 0.5009], ["Bi", "1b", 0.75, 0.5, 0.0003]], "relaxed_in": "r²SCAN", "starting_structure": "a calculated one from the Open Quantum Materials Database"}, "ground_state": {"method": "r²SCAN", "program": "dft", "energy_above_hull_meV_per_atom": 0, "magnetic_order": "none"}, "notes_on_the_results": {"notes": ["By Löwdin's projections, Bi1's p orbital along the axis of Vzz holds 1.21 electrons, and the two across it 1.22 each on average; Bi2's p orbital along the axis of Vzz holds 1.20 electrons, and the two across it 1.21 each on average; Bi8's p orbital along the axis of Vzz holds 1.21 electrons, and the two across it 1.20 each on average. These counts move charge from anions to cations, so they compare only between sites with like neighbours, and to about 0.03 electron. In our tests an imbalance of under 0.2 electron followed the gradient poorly.", "Where the asymmetry is near 1, Vzz's sign and axis say little.", "The remaining notes are on the crystal's structure and ground state.", "Spin–orbit coupling narrows the gap in r²SCAN little, if at all. In our tests on such compounds of Pb, Bi or Po, that gap was typically 20 to 30% narrower than HSE06's, which may itself be too wide."]}, "run_times": {"this_property": ["r²SCAN single point with electric field gradients (24 atoms, 80 k-points, 800 eV cutoff): 95 s on 16 vCPUs (AMD EPYC).", "r²SCAN single point (24 atoms, 80 k-points): 36 s on 16 vCPUs (AMD EPYC).", "Together these used 35 vCPU-minutes."]}}